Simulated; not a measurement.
{"formula": "RaFeIO6", "space_group": "P312", "property": "magnetocrystalline anisotropy and orbital moments", "method": {"name": "r²SCAN with spin–orbit coupling, in the projected form, by second variation", "program": "dft", "known_error": "On insulators with first-row d³ or high-spin d⁵ ions in our tests, it missed the measured anisotropy by up to 0.35 meV per magnetic atom. On eight of those in the DFT code, second variation missed by up to 0.13 meV, which was half of that crystal's measured value, and gave the wrong sign for one with a tiny anisotropy. r²SCAN has no unique form for spins that can tilt. On 60 random magnets with small cells, in the DFT code but with older PAW data and coarser k-meshes, the spin–orbit part in its multicollinear form, which we trust less, differed from the projected form's by a median of 21%, and had the other sign for 6. In the projected form, second variation came within 10% of self-consistent runs for 56 of the 58 of those that had both."}, "notes": ["These values belong to the calculated collinear order, which may well not be the real one, and another order would have others.", "With so heavy an element, second variation can be a third off a self-consistent result.", "The anisotropy is for 0 K, and includes the dipolar energy. We haven't tested the orbital moments against measurements.", "The remaining notes are on the crystal's structure and ground state.", "Nearly all the compounds of Ra from which the hull is built are copies of like elements' compounds, so a missing competing phase is likelier than usual.", "r²SCAN can choose the wrong magnetic order, or give one to a crystal that really has none."], "caution": "The crystal's structure or ground state is in some doubt; see the notes after the results.", "values": {"anisotropy_constant_MJ_per_m3": 0.085, "anisotropy_energy_meV_per_magnetic_atom": 0.076, "easy_axis": "[−0.09 0 1]", "hard_axis": "[120]", "direction_is_clear_of_the_known_error": false, "orbital_moments_μB": {"spins along [−0.09 0 1]": {"Fe": 0.015}, "spins along [1 0 0.07]": {"Fe": 0.015}}}, "structure": {"cell": {"a": 5.255, "c": 5.933}, "sites": [["Ra", "1a", 0, 0, 0], ["Fe", "1d", "1/3", "2/3", 0.5], ["I", "1f", "2/3", "1/3", 0.5], ["O", "6l", 0.3973, 0.0198, 0.6834]], "relaxed_in": "r²SCAN", "starting_structure": "a guess, made by putting other elements into another crystal's structure, with its cell estimated from like compounds, by learned potentials and a fit to DFT's volumes"}, "ground_state": {"method": "r²SCAN", "program": "dft", "energy_above_hull_meV_per_atom": 0, "magnetic_order": "antiferromagnetic"}, "notes_on_the_results": {"notes": ["In the calculated order, spins are opposed in 2/3 of the Fe–Fe pairs at 5.25 Å and in all at 5.93 Å. The real crystal's pattern can be another.", "Spin–orbit coupling is added to the collinear state by second variation. In r²SCAN the spin moments within atomic spheres are Fe ±3.93, O ±0.10 μB. Without spin–orbit coupling, and on a rough k-mesh, the gap is about 1.5 eV.", "The easiest direction comes out as [−0.09 0 1]. Spins along [1 0 0.07] cost 0.076 meV per magnetic atom more, and along [120], the hardest, 0.117. The barrier between the first two is K = 0.085 MJ/m³, to within about 0.001 from the k-points and their smearing. In our tests on insulators semilocal functionals have missed by as much as this K, so which direction is easiest is in some doubt. The order has less symmetry than the crystal, and this is for the domain whose spins are reversed by the shortest step along [110] and kept by that along a.", "In meV per magnetic atom, the energy along [1 0 0.07] less that along [−0.09 0 1] is made of +0.098 from spin–orbit coupling in second variation and −0.023 from the dipolar fields between the atoms (without a sample's shape). Half the change in each element's spin–orbit energy is Ra −0.005, Fe +0.061, I +0.018, O +0.022. That splits what two elements cause together equally between them, and would add up to the first part if second order were exact.", "Orbital moments are means over a site's atoms, projected on orthogonalised (Löwdin) atomic orbitals, in second variation, and positive where parallel to the atom's spin.", "The dipolar part is summed over the spin density of the run without spin–orbit coupling. It leaves out each atom's field on itself, taking an atom to be all the points that lie nearest to it. With touching spheres as the atoms, it would be −0.018 meV per magnetic atom, in place of −0.023.", "In its projected form, r²SCAN sees the spin density only along the direction that is being tested, so a tilt of the spins away from that direction has no exchange field.", "The finest k-mesh has 288 points, with a smearing of 0.05 eV. The directions are compared by their free energies at that smearing. The PAW data and the cutoff, of 594 eV, are the defaults of the DFT code.", "The remaining notes are on the crystal's structure and ground state.", "A non-collinear magnetic order, of which none was calculated, is likely to be lower.", "Without a U, the gap in r²SCAN of a compound with moments on an open d shell can be several times too narrow."]}, "run_times": {"this_property": ["r²SCAN single point (18 atoms, 36 k-points, spin-polarised): 16 s on 4 vCPUs (Intel Xeon).", "NumPy and SciPy, dipolar sum over the spin density: 7 s on 4 vCPUs (Intel Xeon).", "r²SCAN single point with force-theorem magnetic anisotropy, continued from the converged state (18 atoms, 36 k-points, 288-point k-mesh for the non-self-consistent bands, spin-polarised): 3.0 min on 4 vCPUs (Intel Xeon).", "Together these used 14 vCPU-minutes."]}}